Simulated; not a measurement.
{"formula": "TeSe2", "space_group": "P2_1", "property": "band gap", "method": {"name": "HSE06, without phonons or spin–orbit coupling, but for the values that name the coupling", "program": "dft", "known_error": "In our tests on 150 semiconductors to which it gave 1 to 4 eV, HSE06 missed the measured gap by 0.3 eV on average, and was up to about 1 eV too narrow in ionic ones."}, "notes": ["HSE06's band edges were sought on its k-mesh, at points where the ground state's bands lie at or near their edges, and where its own levels pointed to a narrower gap. So a place that symmetry doesn't fix is usually taken from those bands, and is only rough.", "The change that spin–orbit coupling makes to the gap is from HSE06 made self-consistent with it.", "In our tests on 16 gaps under 4 eV, HSE06 with the coupling was 0.2 eV narrower than measured on average, and it can be 1 eV narrower in an ionic crystal.", "Coordinates of k are in the reciprocal axes of the conventional cell."], "structure": {"cell": {"a": 5.245, "b": 4.15, "c": 8.799, "beta": 102.66}, "sites": [["Te", "2a", 0.0989, 0, 0.2296], ["Se", "2a", 0.2839, 0.8975, 0.8781], ["Se", "2a", 0.489, 0.391, 0.331]], "relaxed_in": "r²SCAN+rVV10", "starting_structure": "a calculated one from the Alexandria database"}, "values": {"band_gap_eV": 1.36, "gap_type": "indirect", "valence_top_at": "near k = (0.4, 0.33, 0.35)", "conduction_bottom_at": "near k = (0.29, 0, −0.5)", "least_direct_gap_eV": 1.66, "least_direct_gap_at": "near k = (0.45, 0.33, 0.3)", "band_gap_with_spin_orbit_eV": 1.26, "least_direct_gap_with_spin_orbit_eV": 1.56}, "ground_state": {"method": "r²SCAN+rVV10", "program": "dft", "energy_above_hull_meV_per_atom": 28, "band_gap_eV": 0.93, "band_gap_with_spin_orbit_eV": 0.85, "magnetic_order": "none"}, "notes_on_the_results": {"notes": ["The remaining notes are on the crystal's structure and ground state.", "The crystal lies 28 meV per atom above another structure of this formula, one from the Materials Project in space group C2."]}, "run_times": {"this_property": ["HSE06 single point with band energies, 2 runs (6 atoms): 17 s (24 k-points, bands at 3 k-points) and 34 s (80 k-points, bands at 10 k-points) on 16 vCPUs (AMD EPYC).", "HSE06+SOC single point with band energies (6 atoms, 24 k-points, bands at 3 k-points): 2.1 min on 16 vCPUs (AMD EPYC).", "Together these used 47 vCPU-minutes."]}}